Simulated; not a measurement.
{"formula": "ZrVSn", "space_group": "I4/mmm", "property": "optical response and colour of a metal", "method": {"name": "r²SCAN", "program": "dft", "known_error": "In our tests on 21 metals, its reflectance near 633 nm missed the measured one by 4 percentage points in the median, but by 19 to 28 in copper, TiN and AuAl₂, and in an earlier test by 38 in VN."}, "notes": ["The spectrum is that of independent particles, without local fields or spin–orbit coupling. The free electrons' damping isn't calculated, but taken as 0.1 eV. The transitions between bands are smeared by 0.1 eV, and their lifetimes, which would smooth peaks and dips, are left out.", "A reflectance is a flat surface's at normal incidence, and the colour is that of its mirror reflection in daylight. They and ε are means over polarisations. The film is free-standing and has that mean ε, and the sunlight is AM1.5G. The sphere is far smaller than the wavelength, and a value for a range is a mean over photon energy.", "These are the figures of the magnetic order that is given, and can change much with that order. The plasma energy and colour can be far off if the moments are false.", "The lowest plasmon is taken as the first energy at which ε₁ rises through zero with an ε₂ under 2, or under 5 if that zero is sharp. The strongest peak of energy loss can lie far higher. Over 8 eV ε₁ often grazes zero, so the plasmon can be many eV wide, and another zero could have counted. Its energy hasn't been tested against measurement.", "The remaining notes are on the crystal's structure and ground state.", "r²SCAN's large moments on V made several metals' volumes over 5% too large in our tests."], "caution": "The crystal's structure or ground state is in some doubt; see the notes after the results.", "structure": {"cell": {"a": 3.996, "c": 15.203}, "sites": [["Zr", "4e", 0, 0, 0.1749], ["V", "4c", 0, 0.5, 0], ["Sn", "4e", 0, 0, 0.3699]], "relaxed_in": "r²SCAN", "starting_structure": "a calculated one from the Alexandria database"}, "values": {"unscreened_plasma_energy_of_free_electrons_eV": 3.04, "least_unscreened_plasma_energy_over_polarisations_eV": 1.5, "polarisation_of_plasmon_and_onset": "across c", "lowest_plasmon_eV": 16.09, "interband_onset_eV": null, "reflectance_percent": {"450 nm": 50, "550 nm": 50, "633 nm": 52, "650 nm": 52}, "permittivity_at_633_nm": {"ε1": 4.9, "ε2": 22}, "interband_ε2": {"0.5 eV": 24, "0.75 eV": 29, "1 eV": 30, "1.25 eV": 24, "1.5 eV": 21, "2 eV": 21, "3 eV": 13, "5 eV": 7.9}, "colour_CIELAB": {"L*": 77, "a*": 0, "b*": 1, "C*": 2}, "sunlight_absorbed_by_an_opaque_piece_percent": 48, "daylight_through_a_10_nm_film_percent": 23, "width_of_hyperbolic_range_eV": 0.0, "absorption_of_a_small_sphere_in_water_um2_per_um3": {"400 to 700 nm": 14, "700 to 1350 nm": 5.0}, "mean_interband_ε2_from_800_to_2500_nm": 26}, "ground_state": {"method": "r²SCAN", "program": "dft", "energy_above_hull_meV_per_atom": 53, "magnetic_order": "antiferromagnetic"}, "notes_on_the_results": {"notes": ["The free electrons' plasma energy is 3.04 eV (3.6 across c and 1.5 along c). The plasmon is given for light polarised across c, where the crystal conducts best. That polarisation's ε₁ first rises through zero at 0.60 eV, but with an ε₂ of 25 that is too damped to count as a plasmon. The lowest zero that is sharp, or has little loss, is the plasmon at 16.09 eV.", "Up to 8 eV, the mean ε₂ of the transitions between bands has a local peak of 30 at 0.9 eV. For light polarised across c, the ε₂ of the transitions between bands is already over 1 at 0.3 eV, the lowest energy that is looked at, so no onset is given. A clear window, in which it stays under 1 just above the plasmon, is looked for only where the plasmon lies under 5 eV.", "The absorption of a small sphere of it in water has no strong, clear peak between 0.5 and 5 eV, but rises to 50 μm² per μm³ by 5 eV. The sphere's plasmon needs ε₁ near −3.5 and a small ε₂.", "From 4.38 eV to 5.06 eV, ε₁ is negative for one polarisation and positive for another, and that is the widest of several such stretches. But to count as hyperbolic it has to be larger in size than ε₂ in both, and no such range is 0.05 eV wide. Within that stretch it comes nearest at 4.48 eV, where ε is −0.97 + 9.3i across c and 0.67 + 5.9i along c.", "The remaining notes are on the crystal's structure and ground state.", "Only some starts reach its moments, and DFT often gives such a metal moments that the real one lacks, so this one's may not be real."]}, "run_times": {"this_property": ["r²SCAN single point with independent-particle optics (6 atoms, 784 k-points, 392-point k-mesh for the optics, 96 bands, k·p interpolation between the k-points, spin-polarised): 39 s on 16 vCPUs (Intel Xeon)."]}}